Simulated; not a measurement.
{"fragment": "CCCC", "formula": "C4", "face": "CoAl(110)", "about": "Part of a survey of atoms and small clusters of C, B, Si and P, some with N or O, which a precursor or co-reactant might leave in the thermal atomic layer deposition of CoAl on itself. The slab was cut from the crystal at rev-vdW-DF2's lattice (a = 2.839 Å), and is 6.2 Å thick, with its lowest 50% of atoms held and Al and Co outermost. It's the face that NiAl and RhAl have lowest in rev-vdW-DF2, and its surface energy is 5% above that of CoAl's own lowest, (210), at the middle of the film's range of chemical potentials. In rev-vdW-DF2's tests of this slab with Cl, CO and an adatom, a finer k-mesh than the energies' moved an energy of adsorption by up to 0.02 eV (0.8%), a wider cell (where the site was the same) by 0.006 eV (0.3%), and more held layers by 0.04 eV (1.9%), where the percentages are of those energies' mean size. The clean slab has no moment in rev-vdW-DF2, but r²SCAN+rVV10 has a magnetic state that is 41 meV an atom lower, which isn't used.", "method": "Plane-wave PAW DFT. rev-vdW-DF2 made the structures and vibrations, from starts that learned potentials proposed, and r²SCAN+rVV10, optB88-vdW and RPBE are single points on those structures. optB88-vdW is close kin to rev-vdW-DF2, so their agreement shows little, and RPBE has no dispersion, so it binds large fragments too weakly. A star marks what is adsorbed. Each fragment is alone in its cell on a clean face, where a film that grows is crowded and rough. Energies are electronic, with no zero-point energy unless they say so. The slab is Al32Co32, with its lowest 32 atoms held, in a cell of 0.91 nm² by 22.5 Å, with a dipole correction. Its k-mesh is 2×2 shifted for structures and 3×3 shifted for energies, which are extrapolated from a Gaussian smearing of 0.2 eV. Each energy had a search for lower electronic states. rev-vdW-DF2's also tested for a magnet, and the other methods have spin only where it found one. Free molecules and solids were relaxed in rev-vdW-DF2 too, in cells and meshes of their own, and each method has one cutoff for them and the slab. Atoms count as bonded within 1.22 times the sum of their covalent radii plus 0.1 Å, and hollows of different stacking aren't told apart. Wavenumbers are with the slab held still, so by the reduced mass the stretch of a bond to one of its atoms is too low, by up to about half where that atom is much the lighter.", "search": "The learned potential PET-MAD relaxed 112 starts, which were made by docking it at random sites. It then tried 64 changes to the lowest. Another learned potential relaxed 144 more starts. DFT relaxed 3 of the proposed structures.", "known_errors": ["Against 9 binding energies of H, O and small molecules on Ru, Rh and Ir, derived from measurements, the mean absolute error was 0.33 eV (29% of the mean size) in rev-vdW-DF2, 0.49 (43%) in r²SCAN+rVV10, 0.33 (29%) in optB88-vdW and 0.29 (25%) in RPBE. In rev-vdW-DF2, all of them were too strong. RPBE's error is mostly that of NH₃ and two alkanes, which it binds too weakly or not at all. In rev-vdW-DF2, 7 differences between them of over 0.2 eV (0.61 on average) were 25% off, and 100% had the right sign. So rev-vdW-DF2 missed our pass mark (0.2 eV and 25%, with differences under 50% off and 85% right in sign). Trends between faces are barely tested. No measured case had a halogen, a precursor or a large ligand, or was on Mo or a compound.", "No measured case had B, Si, P, a bare cluster or a C–C scission, and the error in an energy of formation grows with each atom.", "A random 75 early fragments were searched again, about three times as hard and from another seed. In rev-vdW-DF2 that found a state over 0.1 eV lower (3% of a mean formation energy) in 6 of them, by at most 0.8 eV. The larger ones among them had had about 50 to 65 starts on PET-MAD, where later ones have 112."], "first_starts_that_became_something_else_on_PET-MAD": {"cyclo[C(C)CC]*": 2}, "formation_energy_eV": {"reaction": "4 CH4(g) → CCCC* + 8 H2(g)", "rev-vdW-DF2": 6.49, "r²SCAN+rVV10": 6.96, "optB88-vdW": 6.58, "RPBE": 7.73, "range": "1.24 eV, 18% of their mean size (0.47 eV without RPBE)", "signs": "agree"}, "formation_energy_per_atom_eV": {"rev-vdW-DF2": 1.62, "r²SCAN+rVV10": 1.74, "optB88-vdW": 1.65, "RPBE": 1.93}, "in_rev-vdW-DF2": {"bonded": "C to 1 Al and 2 Co (×2); C to 2 Al and 1 Co (×2)", "bonds_to_the_slab_Å": {"C1–Co(s)": [1.86, 2.0], "C1–Al(s)": [2.09], "C2–Co(s)": [2.16], "C2–Al(s)": [2.2, 2.51], "C3–Co(s)": [2.16], "C3–Al(s)": [2.2, 2.51], "C4–Co(s)": [1.86, 2.0], "C4–Al(s)": [2.09]}, "own_bonds_Å": {"C1–C2": 1.33, "C2–C3": 1.4, "C3–C4": 1.33}, "bader_charge_e": -2.1, "bader_charges_e": {"C1": -0.6, "C2": -0.45, "C3": -0.45, "C4": -0.6}, "work_function_eV": {"clean": 5.0, "with_it": 5.11}, "d_band_centre_of_the_bonded_atoms_when_clean_eV": -0.72, "largest_move_of_a_slab_atom_Å": 0.29, "wavenumbers_cm-1": "234 279 294 378 395 474 506 507 514 878 1467 1616", "poses_and_their_eV_above_it_on_the_structures_mesh": [["C to 1 Al and 2 Co (×2); C to 2 Al and 1 Co (×2)", 0.0], ["C to 1 Al and 2 Co (×2); C to 1 Co (×2)", 0.34]], "structure_Å": "C1 0.00 0.00 1.18; C2 0.00 -1.30 1.47; C3 0.64 -2.55 1.47; C4 0.65 -3.85 1.18; Al(s) 1.35 -0.81 -0.20; Co(s) 0.22 1.40 -0.03; Co(s) -1.35 -0.71 -0.11; Al(s) -0.70 -3.04 -0.20; Co(s) 2.00 -3.14 -0.11; Co(s) 0.43 -5.25 -0.03"}, "run_times": ["a search for a fragment's poses with the learned potential PET-MAD (68 atoms): 383 s on 16 vCPUs (Intel Xeon).", "relaxations with a learned potential, and not DFT (68 atoms): 13 s on one shared H100.", "rev-vdW-DF2 relaxation of a slab, 4 runs (64 to 68 atoms): 17 to 181 s each on 16 vCPUs (AMD EPYC, Intel Xeon).", "rev-vdW-DF2 single point on a slab, with a search for lower electronic states, 3 runs (64 to 68 atoms): 11 to 327 s each on 16 vCPUs (AMD EPYC, Intel Xeon).", "r²SCAN+rVV10 single point on a slab, with a search for lower electronic states, 2 runs (64 to 68 atoms): 62 to 116 s each on 16 vCPUs (AMD EPYC).", "optB88-vdW single point on a slab, with a search for lower electronic states, 2 runs (64 to 68 atoms): 23 to 98 s each on 16 vCPUs (AMD EPYC, Intel Xeon).", "RPBE single point on a slab, with a search for lower electronic states, 2 runs (64 to 68 atoms): 15 to 24 s each on 16 vCPUs (AMD EPYC).", "rev-vdW-DF2 force constants of an adsorbate by finite differences in the DFT code (68 atoms): 318 s on 16 vCPUs (AMD EPYC)."]}